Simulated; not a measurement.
{"formula": "CrMnP", "space_group": "Pnma", "property": "altermagnetism and spin splitting", "method": {"name": "r²SCAN", "program": "dft", "known_error": "Its classing of a given order agreed with a second analysis for all 137 antiferromagnets in our tests, so it is as sure as the calculated order and structure."}, "notes": ["The remaining notes are on the crystal's structure and ground state.", "r²SCAN can give a metal moments that are too large, or that the real one lacks, and can choose the wrong order.", "r²SCAN's large moments on Cr made several metals' volumes over 5% too large in our tests."], "caution": "The crystal's structure or ground state is in some doubt; see the notes after the results.", "values": {"is_altermagnet": false, "largest_spin_moment_within_a_sphere_μB": 2.68, "best_other_order_less_best_altermagnet_meV_per_magnetic_atom": -0.7}, "structure": {"cell": {"a": 6.071, "b": 3.432, "c": 6.886}, "sites": [["Cr", "4c", 0.0353, 0.25, 0.1664], ["Mn", "4c", 0.1389, 0.25, 0.5565], ["P", "4c", 0.2601, 0.25, 0.8617]], "relaxed_in": "r²SCAN", "starting_structure": "a calculated one from the Open Quantum Materials Database"}, "ground_state": {"method": "r²SCAN", "program": "dft", "energy_above_hull_meV_per_atom": 0, "magnetic_order": "antiferromagnetic"}, "notes_on_the_results": {"notes": ["In the calculated order, spins are parallel out to 2.73 Å, and opposed in half of the Cr–Mn pairs at 2.76 Å and in half at 2.78 Å. The real crystal's pattern can be another.", "It isn't an altermagnet, since a translation takes one spin's atoms to the other's, which makes the two spins' bands the same at every k-point. Of the orders that were searched, the best altermagnet lies within 4 meV per Cr or Mn atom of it, which is too close to rank. That compares the best order of each sort on the structure and k-points of the search's rougher runs, and so leaves out what each gains by relaxing.", "The remaining notes are on the crystal's structure and ground state.", "A non-collinear magnetic order, of which none was calculated, is likely to be lower.", "In its magnetic order, a distortion shifts atoms by up to 0.04 Å, which is averaged out in the structure that is given."]}}